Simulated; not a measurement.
{"formula": "Rb2PuO2Br4", "space_group": "C2/m", "property": "relaxed structure and formation energy", "method": {"name": "r²SCAN+U (U = 1 eV on Pu)", "program": "dft", "known_error": "On 18 oxides and halides of Np and Pu in our tests, each left out of the fit of its elements' energies, it missed measured formation enthalpies by 0.04 eV per atom on average, but, partly against estimated enthalpies, it put some halides 0.05 to 0.27 too low."}, "notes": ["A learned potential took the relaxation's first steps, and DFT finished it. No distortion of lower symmetry was looked for, except any that an order of spins or orbitals brings, so the crystal may be unstable against one.", "The values with spin–orbit coupling rest on a further run, with no atom moved and the spins started along c. All the others leave it out.", "The hull is built from a list of measured and predicted phases of these elements, in the same method. Most of those were relaxed by a learned potential and then loosely by DFT, which in a few left the potential's cell as it was.", "The energies of the metals with a U, and of O₂, F₂ and Cl₂, each have a shift that is fitted to measured formation enthalpies.", "The density takes Pu's mass number as 244.", "The formation energy is relative to bcc Rb, Pu's fitted energy, O₂'s fitted energy and solid Br₂.", "Our list of phases has no other structure of this formula, so none was compared.", "The moments on plutonium are the spins alone, without the orbital moment, which opposes the spin and is usually as large or larger. The real moments on plutonium, and their order, may be quite different, or they may vanish.", "Plutonium has no stable isotope, so this crystal is radioactive.", "The formation energy isn't corrected for spin–orbit coupling.", "In our tests on NpO₂ and PuO₂, the gap in r²SCAN+U was 0.9 to 1.4 eV too narrow (against the measured gaps in McCleskey et al., J. Appl. Phys. 113, 013515, 2013).", "r²SCAN+U can choose the wrong magnetic order, or give one to a crystal that really has none."], "caution": "Some of these results are doubtful; see the notes after them.", "structure": {"cell": {"a": 12.071, "b": 7.982, "c": 5.908, "beta": 89.77}, "sites": [["Rb", "4i", 0.3527, 0, 0.2638], ["Pu", "2a", 0, 0, 0], ["O", "4i", 0.1027, 0, 0.795], ["Br", "8j", 0.1143, 0.2565, 0.238]], "relaxed_in": "r²SCAN+U (U = 1 eV on Pu)", "before_relaxation": {"source": "a calculated one, made by putting other elements into a structure from the Materials Project or the Crystallography Open Database and relaxing it with the learned potential PET-OMat", "space_group": "C2/m", "cell": {"a": 12.452, "b": 7.951, "c": 6.138, "beta": 92.64}, "sites": [["Rb", "4i", 0.35, 0, 0.2489], ["Pu", "2a", 0, 0, 0], ["O", "4i", 0.1041, 0, 0.8129], ["Br", "8j", 0.1122, 0.2562, 0.2392]]}}, "values": {"formation_energy_eV_per_atom": -2.016, "energy_above_hull_meV_per_atom": 103, "band_gap_eV": 1.41, "gap_is_direct": false, "least_direct_gap_eV": 1.52, "density_g_per_cm3": 4.47, "volume_Å3_per_atom": 31.63, "magnetic_order": "ferromagnetic", "kind_of_order_is_decided_in_this_method": false, "net_moment_μB_per_formula_unit": 2.0, "band_gap_with_spin_orbit_eV": 1.36, "dimensions_of_bonding": 3, "is_polar": false, "nearest_neighbours_Å": {"Pu–O": 1.73, "Pu–Br": 2.84, "Rb–Br": 3.54}, "neighbours": {"Rb": "8 Br at 3.54 to 3.71 Å [RbBr₈ cube]", "Pu": "2 O at 1.73 Å (180° apart) and 4 Br at 2.84 Å [PuO₂Br₄ octahedron, uneven bonds]", "O": "1 Pu at 1.73 Å", "Br": "1 Pu at 2.84 Å and 4 Rb at 3.54 to 3.71 Å"}, "shortest_distances_of_other_pairs_Å": {"Rb–O": 4.04}, "lowest_mixture_of_other_formulas": [{"formula": "RbBr3", "space_group": "Pnma", "share_of_atoms": 0.444, "formation_energy_eV_per_atom": -1.064, "structure_is_by_analogy": true}, {"formula": "PuO2", "space_group": "Fm-3m", "share_of_atoms": 0.333, "formation_energy_eV_per_atom": -3.613, "structure_is_from": "the Materials Project"}, {"formula": "RbBr", "space_group": "Fm-3m", "share_of_atoms": 0.222, "formation_energy_eV_per_atom": -1.989, "structure_is_from": "the Materials Project"}], "energy_above_that_mixture_meV_per_atom": 103}, "notes_on_the_results": {"notes": ["Another state ties with parallel spins, which are shown by convention.", "The lowest orders that were compared lie within 1 meV per magnetic atom of each other, so in this method the crystal would order only below about 10 K, if at all, unless other pairs of spins couple more strongly.", "The magnetic order is undecided, since the lowest states are too close to rank with confidence.", "The gap depends on the order: in r²SCAN+U and on the same k-points, another state, with opposed spins and no net moment, has a gap that is 0.07 eV wider.", "Occupations of the f shells' natural orbitals, out of 1 for each spin, with U = 1 eV on Pu: Pu, majority 0.99 × 2, 0.69, 0.39 × 2, 0.11, 0.08 and minority 0.64, 0.28 × 2, 0.09 × 2, 0.04, 0.00. These 5f orbitals are found without spin–orbit coupling, which would mix them, so the real states are combinations of them.", "The electrons with a U may settle in several states, and this is the lowest that a search found in this cell.", "The band gap is indirect, from the zone-boundary point k = (0, 0, 0.5) to the zone-boundary point k = (0.5, 0.5, 0). Both edges of the gap belong to the majority spin. The least direct gap within one spin lies at the zone-boundary point k = (0, 0, 0.5). Here k is in the reciprocal axes of the conventional cell."]}, "run_times": {"relaxation_and_ground_state": ["The learned potential PET-OMat, first guess at the structure, which DFT may not use (9 atoms): 10 s on 4 vCPUs (Intel Xeon).", "r²SCAN+U single point, 12 runs: from 15 s (9 atoms, 24 k-points, light settings) to 53 s (18 atoms, 12 k-points, spin-polarised, light settings) on 4 vCPUs (Intel Xeon), summing to 6.1 min.", "r²SCAN+U single point, 6 runs (spin-polarised): from 18 s (18 atoms, 16 k-points, light settings) to 64 s (18 atoms, 75 k-points) on 16 vCPUs, summing to 3.4 min.", "r²SCAN+U search for the lowest filling of the orbitals, 2 runs (9 atoms, 8 k-points, spin-polarised, light settings): 11 to 34 s each on 4 vCPUs (Intel Xeon).", "r²SCAN+U relaxation (9 atoms, 30 k-points, spin-polarised, 8 steps): 50 s on 16 vCPUs (Intel Xeon).", "r²SCAN+U single point with band energies, 2 runs (9 atoms, 150 k-points, spin-polarised): 44 s (bands at 79 k-points) and 60 s (bands at 41 k-points) on 16 vCPUs (Intel Xeon).", "r²SCAN+U single point with band energies (9 atoms, 24 k-points, bands at 14 k-points, spin-polarised): 56 s on 4 vCPUs (Intel Xeon).", "r²SCAN+U+SOC single point with band energies (9 atoms, 24 k-points, bands at 14 k-points): 62 s on 16 vCPUs (Intel Xeon).", "Together these used 2.4 vCPU-hours."]}}